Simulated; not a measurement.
{"formula": "RbSbCl2F2", "space_group": "P2/c", "property": "band gap", "method": {"name": "HSE06, without phonons or spin–orbit coupling, but for the values that name the coupling", "program": "dft"}, "notes": ["HSE06's band edges were sought on its k-mesh, at points where the ground state's bands lie at or near their edges, and where its own levels pointed to a narrower gap. So a place that symmetry doesn't fix is usually taken from those bands, and is only rough.", "The change that spin–orbit coupling makes to the gap is from HSE06 made self-consistent with it.", "Coordinates of k are in the reciprocal axes of the conventional cell."], "caution": "The crystal's structure or ground state is in some doubt; see the notes after the results.", "structure": {"cell": {"a": 6.141, "b": 6.042, "c": 8.109, "beta": 106.12}, "sites": [["Rb", "2e", 0, 0.1279, 0.25], ["Sb", "2f", 0.5, 0.6255, 0.25], ["Cl", "4g", 0.2205, 0.3493, 0.9418], ["F", "4g", 0.3159, 0.1411, 0.6125]], "relaxed_in": "r²SCAN+rVV10", "starting_structure": "a calculated one, made by putting other elements into a structure from the Materials Project or the Crystallography Open Database and relaxing it with the learned potential PET-OMat"}, "values": {"band_gap_eV": 4.56, "gap_type": "indirect, but nearly direct", "valence_top_at": "near k = (0.3, 0, 0.2)", "conduction_bottom_at": "zone-boundary point k = (0.5, 0, 0)", "least_direct_gap_eV": 4.59, "least_direct_gap_at": "zone-boundary point k = (0.5, 0, 0)", "band_gap_with_spin_orbit_eV": 4.5, "least_direct_gap_with_spin_orbit_eV": 4.53}, "ground_state": {"method": "r²SCAN+rVV10", "program": "dft", "energy_above_hull_meV_per_atom": 26, "band_gap_eV": 3.9, "band_gap_with_spin_orbit_eV": 3.84, "magnetic_order": "none"}, "notes_on_the_results": {"notes": ["At their nearest, the two edges' k-points lie 0.23 Å⁻¹ apart.", "The remaining notes are on the crystal's structure and ground state.", "The crystal's relaxation moved far from the starting structure.", "The crystal's strongest bonds, judged by their lengths, formed layers before its relaxation, and now form a three-dimensional network."], "on_the_method": {"known_error": "In our tests on ten ionic halides to which it gave 4 to 6 eV, HSE06 was 1.1 to 2.6 eV narrower than the measured band gap."}}, "run_times": {"this_property": ["HSE06 single point with band energies, 2 runs (12 atoms): 8 s (18 k-points, bands at 2 k-points) and 16 s (3×3×3 k-mesh, bands at 8 k-points) on 16 vCPUs (Intel Xeon).", "HSE06+SOC single point with band energies (12 atoms, 18 k-points, bands at 2 k-points): 65 s on 16 vCPUs (Intel Xeon).", "Together these used 24 vCPU-minutes."]}}